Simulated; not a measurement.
{"formula": "Rb2TcBr5Cl", "space_group": "I4mm", "property": "altermagnetism and spin splitting", "method": {"name": "r²SCAN+rVV10", "program": "dft", "known_error": "Its classing of a given order agreed with a second analysis for all 137 antiferromagnets in our tests, so it is as sure as the calculated order and structure."}, "notes": ["In the calculated order, spins are opposed in half of the Tc–Tc pairs at 7.30 Å and in all at 7.32 Å. The real crystal's pattern can be another.", "The remaining notes are on the crystal's structure and ground state.", "Without a U, the gap in r²SCAN+rVV10 of a compound with moments on an open d shell can be several times too narrow.", "r²SCAN+rVV10 can choose the wrong magnetic order, or give one to a crystal that really has none."], "values": {"is_altermagnet": false, "largest_spin_moment_within_a_sphere_μB": 2.08}, "structure": {"cell": {"a": 7.319, "c": 10.292}, "sites": [["Rb", "4b", 0, 0.5, 0], ["Tc", "2a", 0, 0, 0.2486], ["Br", "2a", 0, 0, 0.4925], ["Br", "8c", 0.2434, 0.2434, 0.25], ["Cl", "2a", 0, 0, 0.0186]], "relaxed_in": "r²SCAN+rVV10", "starting_structure": "a calculated one from the Alexandria database"}, "ground_state": {"method": "r²SCAN+rVV10", "program": "dft", "energy_above_hull_meV_per_atom": 3, "magnetic_order": "antiferromagnetic"}, "notes_on_the_results": {"notes": ["It isn't an altermagnet, since a translation takes one spin's atoms to the other's, which makes the two spins' bands the same at every k-point. None of the orders that were searched is one."]}}